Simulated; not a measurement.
{"formula": "LaPdCuIn", "space_group": "R3m", "property": "orbital make-up of the electronic states", "method": {"name": "r²SCAN, with Löwdin's projections of the states", "program": "our DFT code", "known_error": "In our tests on 61 crystals, our DFT code and VASP agreed within 0.05 eV on a centre and 1 point on a share nine times in ten, but another choice of orbitals often changes a share by 10 to 60% of itself, and typically moves a centre by 0.1 eV, or by 0.3 for an early metal's d and 0.7 for a metal's p."}, "notes": ["Our DFT code projects the states on free atoms' orbitals, made orthogonal by Löwdin's method, and our own script averages over energy, so counts and shares are approximate.", "A shell's centre is the mean energy of the middle 80% of its filled states, over all its element's atoms, and its marks are the means around their 10% and 90% points. Its count includes its share of the bonds, so a formally empty shell has one too.", "Energies are from the Fermi level, and states are counted down to −12 eV, or −17 for La 5d, In 5s and In 5p. A shell may have gaps between its marks, so its centre is a mean and needn't be a level. Weight in a distant band can pull a mark far out, and the centre too.", "Densities of states are of both spins, and are converged to about 5%, except beside narrow peaks and in dips. Those at the Fermi level are averaged over about 0.1 eV, so beside a steep edge they take in its tail.", "The rest of the states lies in shells that aren't named, such as most elements' outer s, or in no orbital, as between the atoms. Most metals' empty p shells aren't projected on, so their neighbours' counts and shares take in part of that weight.", "The d shell of La is wide enough to take in part of the neighbours' states, so its weight in the filled states and at the Fermi level can be too high.", "The f shell of La is empty in the free atom, so its count is mixed in from other states, and its weight in the filled states and at the Fermi level depends much on the projection.", "These states are calculated without spin–orbit coupling, which would split In 5p."], "structure": {"cell": {"a": 4.617, "c": 14.227}, "sites": [["La", "3a", 0, 0, 0], ["Pd", "3a", 0, 0, 0.2097], ["Cu", "3a", 0, 0, 0.7952], ["In", "3a", 0, 0, 0.4936]], "relaxed_in": "r²SCAN", "starting_structure": "a calculated one from the Alexandria database"}, "values": {"filled_shells": {"La 5d": {"electrons_per_atom": 2.1, "centre_eV": -2.26, "lower_mark_eV": -5.5, "upper_mark_eV": -0.2}, "La 4f": {"electrons_per_atom": 0.2, "centre_eV": -1.98, "lower_mark_eV": -4.0, "upper_mark_eV": -0.2}, "Pd 4d": {"electrons_per_atom": 9.3, "centre_eV": -3.15, "lower_mark_eV": -4.2, "upper_mark_eV": -2.1}, "Cu 3d": {"electrons_per_atom": 9.7, "centre_eV": -3.13, "lower_mark_eV": -3.8, "upper_mark_eV": -2.5}, "In 5s": {"electrons_per_atom": 1.2, "centre_eV": -6.07, "lower_mark_eV": -7.3, "upper_mark_eV": -1.9}, "In 5p": {"electrons_per_atom": 2.3, "centre_eV": -2.4, "lower_mark_eV": -4.7, "upper_mark_eV": -0.2}}, "states_at_the_fermi_level_per_eV_per_atom": 0.79, "mean_states_per_eV_per_atom_in_ranges_from_the_fermi_level": {"−1.5 to 0 eV": 0.51, "−0.3 to 0 eV": 0.71, "0 to 0.3 eV": 0.59, "0 to 1.5 eV": 0.57}, "shares_at_the_fermi_level_percent": {"La 5d": 40, "In 5p": 31, "Pd 4d": 10, "Cu 3d": 6, "La 4f": 3, "In 5s": 1, "the rest": 9}, "states_at_the_fermi_level_per_eV_per_atom_of_its_element": {"La 5d": 1.26, "La 4f": 0.096, "Pd 4d": 0.3, "Cu 3d": 0.18, "In 5s": 0.033, "In 5p": 0.98}}, "ground_state": {"method": "r²SCAN", "program": "our DFT code", "energy_above_hull_meV_per_atom": 112, "magnetic_order": "none"}, "notes_on_the_results": {"notes": ["Within 1.5 eV of the Fermi level the density of states, per eV and atom and averaged over about 0.1 eV, is highest (0.79) at −0.05 eV. It stays above half of that from −0.53 to +0.28 eV. Within 1.5 eV of the Fermi level it is lowest (0.38) at −0.60 eV."]}, "run_times": {"this_property": ["Our DFT code, r²SCAN single point with density of states (4 atoms, 9×9×9 k-mesh, 17×17×17 k-mesh for the density of states): 2.2 min on 4 vCPUs (Intel Xeon)."]}}